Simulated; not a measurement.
{"formula": "GdNiSi2", "space_group": "Cmcm", "property": "core-level shift in X-ray photoemission", "of": {"line": "Ni 2p", "reference": "NiAl, in space group 221"}, "method": {"name": "r²SCAN without spin–orbit coupling, with a core electron lifted to the Fermi level on one atom in a supercell of 64 atoms, and the valence electrons relaxed (ΔSCF). Our own script subtracts the reference crystal's result", "program": "VASP 6.6.1", "known_error": "Our only tests on magnets were ten lines of Fe, Co, Ni, NiO, Co₃Sn₂S₂, CuBi₂O₄ and VN (to which r²SCAN gives moments), of which divalent Cu's lay 1.5 eV below the measured one, and the others from 0.7 below to 0.4 above, while in ionic oxides without moments most lines were about 1 eV too high."}, "notes": ["The spins were started in the crystal's antiferromagnetic order. The reference, NiAl, is calculated with no moments allowed, so any shift includes what the moments themselves do.", "The f states of Gd are treated as ordinary bands, without spin–orbit coupling or a correction for their correlation. If they lie at the Fermi level, both the hole's screening and the energy, which is counted from there, are less sure than usual.", "A positive shift is a higher binding energy than the reference's. The initial-state part is from the level's depth in the ground state, and the screening part is positive where the hole is screened less well than in the reference. Satellites, vibrations and surfaces are left out.", "The level's depth is from the crystal's own cell, and the screening part from two runs of the supercell with the same settings, with the hole and without. There the hole's atom is a species of its own, and the others may have softer PAW files.", "The reference was calculated at its measured structure.", "The remaining notes are on the crystal's structure and ground state.", "r²SCAN can choose the wrong magnetic order in a metal."], "values": {"binding_energy_from_the_fermi_level_eV": 853.19, "binding_energy_shift_eV": 0.39, "initial_state_part_eV": 0.36, "screening_part_eV": 0.03, "counted_from": "the Fermi level", "reference_counted_from": "the Fermi level"}, "structure": {"cell": {"a": 4.036, "b": 16.328, "c": 3.978}, "sites": [["Gd", "4c", 0, 0.1064, 0.25], ["Ni", "4c", 0, 0.3208, 0.25], ["Si", "4c", 0, 0.4594, 0.25], ["Si", "4c", 0, 0.7502, 0.25]], "relaxed_in": "r²SCAN", "starting_structure": "a calculated one from the Materials Project"}, "ground_state": {"method": "r²SCAN", "program": "our DFT code", "energy_above_hull_meV_per_atom": 0, "magnetic_order": "antiferromagnetic"}, "run_times": {"this_property": ["VASP, r²SCAN ground state with its core levels, 2 runs: 33 s (2 atoms, 8,788 k-points) and 8.6 min (8 atoms, 672 k-points, spin-polarised) on 16 vCPUs (Intel Xeon).", "VASP, r²SCAN ΔSCF core-level binding energy from a ground state and a core-hole run, 2 runs: 3.7 min (32 atoms, 4×4×4 k-mesh) and 4.9 h (64 atoms, 24 k-points, spin-polarised) on 16 vCPUs (AMD EPYC).", "Together these used 82 vCPU-hours.", "Its runs, timed or not, include those on its reference."]}}